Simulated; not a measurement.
{"formula": "Cu5RuBr12", "space_group": "C2/m", "property": "relaxed structure and formation energy", "method": {"name": "r²SCAN+U+rVV10 (U = 3 eV on Cu)", "program": "dft", "known_error": "On oxides, oxysalts and halides of mono- and divalent Cu in our tests, each left out of the fit of its elements' energies, it missed measured formation enthalpies by 0.02 eV per atom on average. Its competing phases and elements may have used any of our builds. Put on one zero, their energies agreed within 0.13 meV per atom in nine of ten, but about one magnetic run in fifty ended in another state."}, "notes": ["The hull is built from a list of measured and predicted phases of these elements, in the same method. Most of those were relaxed by a learned potential and then loosely by DFT, which in a few left the potential's cell as it was.", "The energies of the metals with a U, and of O₂, F₂ and Cl₂, each have a shift that is fitted to measured formation enthalpies.", "A label such as Cu1 counts that element's sites, in the structure's order.", "The formation energy is relative to Cu's fitted energy, hcp Ru and solid Br₂.", "Our list of phases has no other structure of this formula, so none was compared.", "The calculation leaves out spin–orbit coupling, which is strong on Ru, and can change or remove the moments, and with them the order and any gap.", "r²SCAN+U+rVV10 can choose the wrong magnetic order, or give one to a crystal that really has none.", "Where Cu is beyond divalent, the gap and the moments can be false: r²SCAN with a U gave both to LaCuO₃, whose films are paramagnetic metals (Wang et al., arXiv:2504.07369, 2025)."], "caution": "Some of these results are doubtful; see the notes after them.", "structure": {"cell": {"a": 6.76, "b": 10.719, "c": 12.37, "beta": 103.35}, "sites": [["Cu", "2a", 0, 0, 0], ["Cu", "4g", 0, 0.3333, 0], ["Cu", "4h", 0, 0.1709, 0.5], ["Ru", "2d", 0, 0.5, 0.5], ["Br", "4i", 0.1375, 0, 0.3937], ["Br", "4i", 0.3293, 0, 0.8781], ["Br", "8j", 0.0911, 0.3349, 0.3776], ["Br", "8j", 0.17, 0.1667, 0.1217]], "relaxed_in": "r²SCAN+U+rVV10 (U = 3 eV on Cu)", "before_relaxation": {"source": "a calculated one from the Alexandria database", "space_group": "C2/m", "cell": {"a": 7.21, "b": 10.718, "c": 13.48, "beta": 104.54}, "sites": [["Cu", "2a", 0, 0, 0], ["Cu", "4g", 0, 0.3332, 0], ["Cu", "4h", 0, 0.1711, 0.5], ["Ru", "2d", 0, 0.5, 0.5], ["Br", "4i", 0.1477, 0, 0.4136], ["Br", "4i", 0.3408, 0, 0.8858], ["Br", "8j", 0.0625, 0.3318, 0.3819], ["Br", "8j", 0.1592, 0.1667, 0.114]]}}, "values": {"formation_energy_eV_per_atom": -0.436, "energy_above_hull_meV_per_atom": 12, "band_gap_eV": 0.11, "density_g_per_cm3": 5.25, "volume_Å3_per_atom": 24.22, "magnetic_order": "antiferromagnetic", "kind_of_order_is_decided_in_this_method": false, "net_moment_μB_per_formula_unit": 0.0, "dimensions_of_bonding": 2, "is_polar": false, "nearest_neighbours_Å": {"Cu–Br": 2.45, "Ru–Br": 2.5}, "neighbours": {"Cu1 and Cu2": "6 Br (4 at 2.45 and 2 at 2.96 to 2.97 Å) [CuBr₆ octahedron, uneven bonds, angles 86 to 94°]", "Cu3": "6 Br (2 at 2.49, 2 at 2.55 and 2 at 2.83 Å) [CuBr₆ octahedron, uneven bonds, angles 80 to 98°]", "Ru": "6 Br at 2.50 Å [RuBr₆ octahedron]", "Br1": "1 Ru at 2.50 Å and 2 Cu at 2.55 Å", "Br2 and Br4": "3 Cu (2 at 2.45 and 1 at 2.96 to 2.97 Å, the nearest two 94° apart)", "Br3": "2 Cu at 2.49 and 2.83 Å and 1 Ru at 2.50 Å"}, "shortest_distances_of_other_pairs_Å": {"Cu–Ru": 3.53, "Cu–Cu": 3.57}, "lowest_mixture_of_other_formulas": [{"formula": "CuBr2", "space_group": "C2/m", "share_of_atoms": 0.583, "formation_energy_eV_per_atom": -0.451, "structure_is_from": "the Materials Project"}, {"formula": "RuBr3", "space_group": "Pmmn", "share_of_atoms": 0.222, "formation_energy_eV_per_atom": -0.405, "structure_is_from": "the Materials Project"}, {"formula": "Cu3Br4", "space_group": "P-43m", "share_of_atoms": 0.194, "formation_energy_eV_per_atom": -0.489, "structure_is_from": "OQMD"}], "energy_above_that_mixture_meV_per_atom": 12}, "notes_on_the_results": {"notes": ["DFT reaches this structure both by itself and after a learned potential has taken the relaxation's first steps. No distortion of lower symmetry was looked for, except any that an order of spins or orbitals brings, so the crystal may be unstable against one.", "Through their 6 Br, Cu1 and Cu2 each share edges with 6 Cu. Through its 6 Br, Cu3 shares edges with 3 Cu and 3 Ru. Through its 6 Br, Ru shares edges with 6 Cu.", "The strongest bonds, judged by their lengths, form layers, and the shortest contact between those is Br–Br at 3.74 Å.", "The magnetic order is undecided, since the lowest states are too close to rank with confidence.", "In its magnetic order, a distortion shifts atoms by up to 0.05 Å, which is averaged out in the structure that is given. Before that averaging, Ru has 6 Br (1 at 2.46, 4 at 2.50 and 1 at 2.54 Å).", "Occupations of the d shells' natural orbitals, out of 1 for each spin, with U = 3 eV on Cu: Cu1, majority 1.00 × 4, 0.99 and minority 1.00 × 3, 0.99, 0.57; Cu2, majority 1.00 × 5 and minority 1.00 × 3, 0.99, 0.57; Cu3, majority 1.00 × 4, 0.99 and minority 1.00 × 3, 0.99, 0.77.", "The electrons with a U may settle in several states, and this is the lowest that a search found in this cell.", "Whether the band gap is direct is left open, since the calculated cell, of 36 atoms, is nearly 6 copies of a smaller one, whose bands it folds together.", "The crystal has moments on Ru, which has no U, and in our tests on such compounds so narrow a gap in r²SCAN+U+rVV10 was typically a seventh of HSE06's."]}, "run_times": {"relaxation_and_ground_state": ["The learned potential PET-MAD, first guess at the structure, which DFT may not use (18 atoms): 11 s on 4 vCPUs (Intel Xeon).", "r²SCAN+U+rVV10 single point, 67 runs: from 7 s (18 atoms, 45 k-points, light settings) to 1.9 min (36 atoms, 24 k-points, spin-polarised, light settings) on 16 vCPUs, summing to 33 min.", "r²SCAN+U+rVV10 search for the lowest filling of the orbitals, 3 runs (18 atoms, 9 k-points, spin-polarised, light settings): 94 s to 2.2 min each on 4 vCPUs (Intel Xeon), summing to 5.6 min.", "r²SCAN+U+rVV10 search for the lowest filling of the orbitals (36 atoms, 9 k-points, spin-polarised, light settings): 35 s on 16 vCPUs (Intel Xeon).", "r²SCAN+U+rVV10 relaxation, 11 runs (spin-polarised): from 27 s (18 atoms, 45 k-points, 2 steps) to 11 min (36 atoms, 128 k-points, 11 steps) on 16 vCPUs (Intel Xeon), summing to 32 min.", "r²SCAN+U+rVV10 single point with band energies, 4 runs (36 atoms, 128 k-points, spin-polarised): from 2.3 min (bands at 15 k-points) to 6.2 min (bands at 68 k-points) on 16 vCPUs (Intel Xeon), summing to 18 min.", "Together these used 23 vCPU-hours."]}}